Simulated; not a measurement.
{"material": "amorphous B₅₀Si₅₀ oxynitride with 8% N", "nominal_atomic_percent": {"B": 18.64, "N": 5.02, "O": 57.71, "Si": 18.64}, "how_its_cells_were_made": "The learned potential PET-MAD-S 1.6 cooled 6 melts of about 102 atoms (starting temperature 4200 to 4500 K) at 120 K/ps, with its pressure corrected to DFT's, to 45% of their starting temperature, and then to 300 K in a few ps. VASP, in r²SCAN+rVV10 without spin, then relaxed each glass's atoms and volume at 0 K. Springs kept the hot anions from pairing. So fast a quench leaves more disorder than a real glass has, and the composition may really crystallise or unmix.", "cell": "Number 3 of 6. One cell's values scatter about the glass's.", "atoms_in_the_cell": {"B": 19, "N": 5, "O": 59, "Si": 19}, "structure": {"method": "A learned potential's quench, last relaxed in r²SCAN+rVV10 by our DFT code.", "cubic_cell_side_angstrom": 11.0, "positions_angstrom": {"B": [[7.33, 0.78, 4.12], [10.09, 1.19, 10.57], [1.31, 8.13, 1.16], [0.06, 7.04, 3.05], [8.92, 3.9, 4.95], [9.89, 10.55, 8.55], [8.23, 1.94, 6.14], [1.99, 3.15, 2.68], [6.26, 8.71, 6.92], [6.77, 5.39, 4.76], [10.17, 7.22, 0.64], [4.82, 4.89, 6.14], [10.34, 5.47, 9.86], [5.38, 2.62, 10.46], [6.98, 3.28, 3.49], [4.95, 8.92, 10.27], [6.76, 7.98, 9.03], [0.23, 6.57, 7.56], [8.5, 5.57, 0.77]], "N": [[7.94, 0.71, 5.42], [9.77, 5.86, 0.1], [0.13, 7.49, 1.67], [7.57, 4.18, 4.47], [4.81, 3.89, 0.1]], "O": [[6.79, 10.64, 3.61], [5.56, 8.71, 5.77], [9.97, 4.74, 4.64], [4.53, 10.2, 2.22], [3.23, 9.84, 6.1], [2.78, 2.63, 3.69], [2.48, 3.36, 1.45], [2.74, 0.58, 8.4], [10.77, 4.33, 9.34], [5.33, 0.76, 7.91], [5.72, 6.05, 1.51], [1.21, 0.5, 6.2], [10.49, 6.61, 8.87], [2.98, 2.33, 6.41], [6.72, 6.48, 3.95], [10.25, 0.16, 9.68], [2.34, 10.63, 3.8], [9.19, 2.79, 5.66], [0.69, 3.53, 2.99], [9.02, 1.25, 0.41], [1.42, 5.97, 7.57], [6.46, 2.2, 0.42], [6.53, 8.47, 2.26], [8.04, 7.49, 8.96], [4.36, 9.97, 9.66], [10.09, 9.17, 8.43], [7.56, 2.25, 7.27], [6.01, 2.96, 9.19], [4.04, 5.07, 7.28], [1.62, 7.93, 10.82], [2.87, 5.74, 0.34], [9.22, 9.24, 5.55], [0.87, 2.36, 8.08], [9.36, 0.14, 7.45], [7.28, 9.59, 7.16], [6.89, 10.69, 0.96], [7.27, 1.94, 3.41], [0.85, 9.07, 5.33], [5.95, 7.83, 7.92], [6.3, 8.59, 10.13], [0.1, 2.12, 10.64], [9.79, 8.28, 10.86], [3.27, 6.96, 8.97], [7.38, 0.7, 9.49], [2.25, 3.62, 9.93], [4.3, 4.14, 5.12], [8.27, 6.52, 1.77], [7.59, 4.62, 0.46], [10.57, 7.14, 6.55], [0.9, 6.08, 3.53], [4.24, 8.05, 0.06], [3.3, 7.27, 6.29], [2.17, 8.86, 1.92], [3.73, 8.39, 3.95], [1.6, 4.3, 5.31], [6.04, 5.46, 5.94], [4.4, 1.53, 10.28], [6.11, 3.8, 2.59], [10.18, 7.61, 3.91]], "Si": [[4.22, 0.48, 9.09], [0.8, 3.06, 9.53], [9.51, 7.98, 9.31], [1.96, 1.45, 7.3], [10.46, 8.27, 5.35], [1.88, 10.32, 5.34], [3.16, 4.13, 0.21], [3.22, 9.55, 2.92], [7.42, 0.97, 0.11], [0.5, 4.64, 4.16], [6.78, 6.9, 2.38], [3.02, 7.14, 10.55], [6.17, 10.03, 2.24], [6.58, 1.68, 8.43], [3.04, 6.3, 7.53], [3.98, 8.52, 5.54], [6.04, 4.47, 1.11], [2.9, 3.32, 5.15], [8.42, 10.38, 6.34]]}}, "density": {"method": "The volume that VASP's r²SCAN+rVV10 gave after the learned potential's quench.", "known_error": "It was 4% from the measured density (root mean square) in 45 oxide glasses and dense films.", "g_per_cm3": 2.19}, "thermal_conductivity": {"method": "Calculated by the harmonic theory of Allen and Feldman, in r²SCAN+rVV10 without spin, by our plane-wave PAW DFT code. That relaxed the cell's atoms again at its volume, to 0.003 eV/Å, and found its force constants by perturbation theory, at 500 eV and Γ. They were interpolated to 4×4×4 wavevectors, with the long-ranged forces of the Born charges. A mode's diffusivity sums its couplings to the others by the heat flux, and we gave that sum's delta function a Gaussian's standard deviation of 1.8 meV, which is four spacings of the lower half of the modes. The modes have Bose–Einstein statistics, and the structure is frozen at every temperature. Anharmonicity, the long free paths of sound waves, any electrons' heat and a film's interfaces are left out.", "known_error": "It usually reads low, and it failed its check on films. For about 55 bulk oxide glasses at room temperature, it gave a median 0.8 of the measured value, and 0.65 to 1.1 for eight in ten. About a quarter of those were measured as diffusivities, which we multiplied by our own heat capacities. For 19 oxide and nitride films the median was 0.8 too, but that range was 0.5 to 1.6, and it predicted the changes between one laboratory's films no better than assuming none. In–Zn and In–Ga–Zn oxides read 0.45 to 0.75, and no oxide of Hf or Zr could be checked. Other temperatures are nearly unchecked, and the cold values can be much lower still, as Si₃N₄'s was at 100 K.", "at_300_k_w_per_m_k": 0.826, "along_x_y_and_z_at_300_k_w_per_m_k": [0.785, 0.821, 0.871], "by_temperature_w_per_m_k": {"100 K": 0.39, "150 K": 0.546, "200 K": 0.664, "250 K": 0.754, "300 K": 0.826, "400 K": 0.93, "500 K": 1.0, "600 K": 1.05}}, "dielectric_response": {"method": "Perturbation theory in r²SCAN+rVV10 by our DFT code, on a shifted 2×2×2 mesh, with the ions' part from the harmonic modes at Γ. One soft mode can dominate that part in a cell.", "known_error": "These weren't themselves checked against measurements. In 356 oxide cells both constants were a median 2% above those of a method in VASP, whose static constant erred by about 25% against measured oxides. That one was 1.6 to 1.8 times too high for five of nine films with much La or Zr, and only 0.4 to 0.6 of the four highest measured constants, those of Nb₂O₅, SrTa₂O₆, LaLuO₃ and a bismuth borate.", "electronic_dielectric_constant": 2.29, "static_dielectric_constant": 4.02, "mean_born_charges_e": {"B": 2.23, "N": -1.89, "O": -1.62, "Si": 3.29}}, "run_times": ["r²SCAN+rVV10 relaxation, perturbation theory with a field and Allen–Feldman sums in our DFT code (102 atoms): 432 s on 16 vCPUs (AMD EPYC)."]}